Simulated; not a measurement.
{"formula": "Ni7Ir3Si4", "space_group": "C2/m", "property": "electric field gradients and quadrupole couplings", "method": {"name": "r²SCAN", "program": "our DFT code", "known_error": "These runs use's own PAW data, which differ from the ground state's."}, "notes": ["The gradients are for atoms at rest. Vzz is the tensor's principal value of largest size. A coupling is the size of eQVzz/h, for the isotope's tabulated quadrupole moment Q (Stone, IAEA, INDC(NDS)-0833, 2021). A site's number counts its element's sites in the structure's order.", "Spin–orbit coupling is left out, which can move the gradients at and beside Ir. In our tests it moved some heavy elements' by next to nothing, and Bi's in Bi₂Se₃ by over half."], "caution": "Some of these results are doubtful; see the notes after them.", "structure": {"cell": {"a": 12.358, "b": 3.848, "c": 9.206, "beta": 132.21}, "sites": [["Ni", "2a", 0, 0, 0], ["Ni", "4i", 0.1731, 0, 0.8925], ["Ni", "4i", 0.3488, 0, 0.513], ["Ni", "4i", 0.447, 0, 0.1187], ["Ir", "2c", 0, 0, 0.5], ["Ir", "4i", 0.3015, 0, 0.7547], ["Si", "4i", 0.0889, 0, 0.3145], ["Si", "4i", 0.3205, 0, 0.2396]], "relaxed_in": "r²SCAN", "starting_structure": "a calculated one from the Alexandria database"}, "values": {"sites": {"Ni1": {"Vzz_1e21_V_per_m2": 3.09, "asymmetry": 0.08, "isotope": "61Ni", "quadrupole_coupling_size_MHz": 12.1, "highest_NQR_line_MHz": 6.06}, "Ni2": {"Vzz_1e21_V_per_m2": -2.32, "asymmetry": 0.85, "isotope": "61Ni", "quadrupole_coupling_size_MHz": 9.09, "highest_NQR_line_MHz": 5.06}, "Ni3": {"Vzz_1e21_V_per_m2": -2.26, "asymmetry": 0.9, "isotope": "61Ni", "quadrupole_coupling_size_MHz": 8.87, "highest_NQR_line_MHz": 4.99}, "Ni4": {"Vzz_1e21_V_per_m2": 1.45, "asymmetry": 0.71, "isotope": "61Ni", "quadrupole_coupling_size_MHz": 5.7, "highest_NQR_line_MHz": 3.08}, "Ir1": {"Vzz_1e21_V_per_m2": -8.14, "asymmetry": 0.6, "Vzz_axis": "at 52° to its shortest bond (to Si)", "isotope": "191Ir", "quadrupole_coupling_size_MHz": 161, "highest_NQR_line_MHz": 85.0}, "Ir2": {"Vzz_1e21_V_per_m2": -4.0, "asymmetry": 0.4, "Vzz_axis": "along a", "isotope": "191Ir", "quadrupole_coupling_size_MHz": 78.9, "highest_NQR_line_MHz": 40.5}, "Si1": {"Vzz_1e21_V_per_m2": 1.75, "asymmetry": 0.64}, "Si2": {"Vzz_1e21_V_per_m2": 5.15, "asymmetry": 0.13}}}, "ground_state": {"method": "r²SCAN", "program": "our DFT code", "energy_above_hull_meV_per_atom": 101, "magnetic_order": "none"}, "notes_on_the_results": {"notes": ["By Löwdin's projections in our DFT code, Ir1's d orbitals hold 8.12 electrons, and dxy + dx²−y² − (dxz + dyz)/2 − dz² is +0.16, with z along the axis of Vzz; Ir2's d orbitals hold 8.12 electrons, and dxy + dx²−y² − (dxz + dyz)/2 − dz² is +0.12, with z along the axis of Vzz. These counts move charge from anions to cations, so they compare only between sites with like neighbours, and to about 0.03 electron. A positive imbalance makes Vzz more positive, but uneven p orbitals, which aren't counted, often outweigh it.", "The gradient at Ir1 and Ir2 is less sure than the known error says.", "The gradient at Ni1, Ni2, Ni3 and Ni4 is less sure than the known error says. In our repeats of gradients over 0.3 × 10²¹ V/m² that passed our other checks, our DFT code's and VASP's sizes differed by over a quarter at 17 of 48 sites of Ni, against 4% of the sites of most other elements.", "At Ni1, Ni2, Ni3, Ni4, Si1 and Si2, a coarser mesh of k-points may change the gradient by up to a quarter, or by 0.04 × 10²¹ V/m² where it is small.", "Where the asymmetry is near 1, Vzz's sign and axis say little."]}, "run_times": {"this_property": ["Our DFT code, r²SCAN single point with electric field gradients (14 atoms, 1,176 k-points): 27 s on 16 vCPUs (Intel Xeon).", "Our DFT code, r²SCAN single point with electric field gradients on a coarser k-mesh as a check (14 atoms, 648 k-points): 56 s on 4 vCPUs (Intel Xeon).", "Our DFT code, r²SCAN single point (14 atoms, 648 k-points): 83 s on 16 vCPUs (Intel Xeon).", "Together these used 33 vCPU-minutes."]}}